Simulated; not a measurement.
{"formula": "CoBr2", "space_group": "P-3m1", "property": "the elastic constants, and the bulk, shear and Young's moduli", "method": {"name": "small strains, starting from the crystal as relaxed in vdW-DF2", "program": "VASP 6.6.1", "run_in": "vdW-DF2", "as_run": ["VASP strained the relaxed crystal, in vdW-DF2."], "by_quantity": ["bulk modulus: vdW-DF2, Hill's mean"], "in_general": "The cell is strained slightly along each independent direction, its atoms are relaxed, and the elastic constants are read from the stresses, in the ground state's own method and magnetic order. The moduli are Hill's means for a dense polycrystal at 0 K. They say how a perfect crystal gives at first, and nothing of when it yields or breaks. Our DFT code, VASP or ABINIT gives the forces and stresses, and our own scripts fit the constants to them. Outside our DFT code they also relax the atoms, and they correct VASP's stress for its cutoff."}, "notes": ["VASP strained the relaxed crystal, in vdW-DF2."], "caution": "Some of these results are doubtful; see the notes after them.", "structure": {"cell": {"a": 3.893, "c": 6.198}, "sites": [["Co", "1a", 0, 0, 0], ["Br", "2d", "1/3", "2/3", 0.2347]], "relaxed_in": "vdW-DF2", "starting_structure": "a calculated one from the Materials Project"}, "values": {"bulk_modulus_in_GPa": 22, "shear_modulus_in_GPa": 10, "Young's_modulus_in_GPa": 25}, "notes_on_the_results": {"notes": ["Elastic constants in GPa (atoms relaxed under strains of about 1%, x along a and y in the plane of a and b, averaged over magnetic domains): C₁₁ = 55.7, C₁₂ = 24.0, C₁₃ = 9.3, C₃₃ = 24.0, C₄₄ = 4.7, C₁₄ = −1.0.", "A polycrystal, by Hill's mean: bulk modulus 21.9 GPa, shear modulus 9.5 GPa, Young's modulus 24.9 GPa, Poisson's ratio 0.31. The crystal is so anisotropic that the mean is only a rough guide, since Reuss's and Voigt's bounds put the shear modulus between 7.8 and 11.2 GPa."]}, "run_times": {"this_calculation": ["The learned potential PET-OMat, finite-difference Hessian to precondition DFT's relaxation, 9 runs (12 atoms): 9 to 11 s each on 4 vCPUs (AMD EPYC), summing to 93 s.", "VASP, vdW-DF2 relaxation in a fixed cell for the elastic constants, 9 runs (12 atoms, 180 k-points, spin-polarised): from 17 min (4 steps) to 77 min (7 steps) on 16 vCPUs, summing to 6.2 h.", "Together these used 100 vCPU-hours."]}}